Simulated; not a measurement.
{"formula": "YFeSn2", "space_group": "P-1", "property": "electric field gradients and quadrupole couplings", "method": {"name": "r²SCAN", "program": "dft", "known_error": "In our tests on 74 crystals, none a known magnet or with a U, 83 quadrupole couplings lay typically 10% from the measured ones, but small ones can be far off, and in four salts with nearly degenerate d orbitals Fe's Mössbauer splittings were mostly 1.6 to 3 times too large."}, "notes": ["The gradients are for atoms at rest. Vzz is the tensor's principal value of largest size. A site's number counts its element's sites in the structure's order.", "Spin–orbit coupling is left out, which can move the gradients at and beside Sn. In our tests it moved some heavy elements' by next to nothing, and Bi's in Bi₂Se₃ by over half.", "The gradients are those of the magnetic state, whose order, uneven filling of the orbitals or slight distortion can give a site a gradient or an asymmetry that the structure's symmetry forbids. Where it makes a site's atoms differ, the largest is given.", "The remaining notes are on the crystal's structure and ground state.", "r²SCAN puts the magnetic metals Cr, Fe and Co too low in energy beside many of their compounds, so one that has been made can seem unstable, most of all where that element is among its competing phases.", "r²SCAN can give a metal moments that are too large, or that the real one lacks, and can choose the wrong order."], "caution": "Some of these results are doubtful; see the notes after them.", "structure": {"cell": {"a": 4.399, "b": 4.544, "c": 9.437, "alpha": 82.76, "beta": 89.94, "gamma": 89.35}, "sites": [["Y", "2i", 0.247, 0.2077, 0.2607], ["Fe", "2i", 0.2281, 0.3283, 0.8475], ["Sn", "2i", 0.2466, 0.3375, 0.5811], ["Sn", "2i", 0.26, 0.7682, 0.9991]], "relaxed_in": "r²SCAN", "starting_structure": "a guess, made by putting other elements into a known structure and scaling its cell"}, "values": {"sites": {"Y": {"Vzz_1e21_V_per_m2": 1.62, "asymmetry": 0.46}, "Fe": {"Vzz_1e21_V_per_m2": 3.38, "asymmetry": 0.89, "Vzz_axis": "at 41° to its shortest bond (to Sn)"}, "Sn1": {"Vzz_1e21_V_per_m2": -25.0, "asymmetry": 0.12}, "Sn2": {"Vzz_1e21_V_per_m2": -13.5, "asymmetry": 0.35}}}, "ground_state": {"method": "r²SCAN", "program": "dft", "energy_above_hull_meV_per_atom": 227, "magnetic_order": "antiferromagnetic"}, "notes_on_the_results": {"notes": ["By Löwdin's projections, Fe's d orbitals hold 6.84 electrons, and dxy + dx²−y² − (dxz + dyz)/2 − dz² is +0.16, with z along the axis of Vzz. These counts move charge from anions to cations, so they compare only between sites with like neighbours, and to about 0.03 electron. A positive imbalance makes Vzz more positive, but uneven p orbitals, which aren't counted, often outweigh it.", "At Y, Sn1 and Sn2, a coarser mesh of k-points may change the gradient by up to a quarter, or by 0.04 × 10²¹ V/m² where it is small.", "Where the asymmetry is near 1, Vzz's sign and axis say little.", "The remaining notes are on the crystal's structure and ground state.", "The crystal's relaxation began in space group Cmcm with 8 atoms in the primitive cell, and didn't keep that symmetry."]}, "run_times": {"this_property": ["r²SCAN single point with electric field gradients, 2 runs (16 atoms, spin-polarised): 80 s (280 k-points) and 2.3 min (540 k-points) on 16 vCPUs (AMD EPYC).", "r²SCAN single point (16 atoms, 280 k-points, spin-polarised): 1.9 min on 16 vCPUs (AMD EPYC).", "Together these used 89 vCPU-minutes."]}}